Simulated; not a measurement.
{"formula": "Ba2HfSe4", "space_group": "I4/mmm", "property": "effective masses", "method": {"name": "r²SCAN+rVV10 without spin–orbit coupling or phonons, as the bare bands' conductivity masses, averaged over each edge's carriers at 300 K", "program": "The DFT code and BoltzTraP2 26.3.1", "known_error": "In our tests against HSE06 with spin–orbit coupling, r²SCAN's mean masses were 8% off for the electrons of 12 semiconductors and 13% off for the holes of nine, which were mostly too light."}, "notes": ["A carrier's mass is the harmonic mean over directions.", "The distance to the next band is the least at one k-point, among the states within 0.1 eV of the edge.", "Values are capped at 50 mₑ. A heavier mass is only rough, and the interpolation's noise can make it far too light.", "Coordinates of k are in the reciprocal axes of the conventional cell."], "caution": "The crystal's structure or ground state is in some doubt; see the notes after the results.", "structure": {"cell": {"a": 5.135, "c": 16.347}, "sites": [["Ba", "4e", 0, 0, 0.3585], ["Hf", "2a", 0, 0, 0], ["Se", "4c", 0, 0.5, 0], ["Se", "4e", 0, 0, 0.1643]], "relaxed_in": "r²SCAN+rVV10", "starting_structure": "a calculated one from the Alexandria database"}, "values": {"electron_mass_mₑ": 0.25, "electron_masses_by_direction_mₑ": {"in the ab plane": 0.17, "along c": "over 50"}, "electron_density_of_states_mass_mₑ": 0.82, "effective_density_of_conduction_states_at_300_K_per_cm3": 1.9e+19, "conduction_bottom_at": "Γ", "distance_to_the_next_conduction_band_eV": 0.87, "hole_mass_mₑ": 0.82, "hole_masses_by_direction_mₑ": {"in the ab plane": 1.4, "along c": 0.46}, "hole_density_of_states_mass_mₑ": 1.9, "effective_density_of_valence_states_at_300_K_per_cm3": 6.6e+19, "valence_top_at": "zone-boundary point k = (0.5, 0.5, 0)", "distance_to_the_next_valence_band_eV": 0.03}, "ground_state": {"method": "r²SCAN+rVV10", "program": "dft", "energy_above_hull_meV_per_atom": 40, "magnetic_order": "none"}, "notes_on_the_results": {"notes": ["Electrons, whose edge lies at Γ: 0.17 mₑ in the ab plane and 480 along c, with a harmonic mean of 0.25. Their density-of-states mass, with all bands and valleys, is 0.82 mₑ. At the edge's own wavevector, the next band lies 0.96 eV higher. Among the states within 0.1 eV of the edge, that vertical distance falls to about 0.87 eV.", "The remaining notes are on the crystal's structure and ground state.", "At its size, the gap in r²SCAN+rVV10 is typically 20 to 40% too narrow, by our tests, and can be under half the real one."]}, "run_times": {"this_property": ["r²SCAN+rVV10 single point with band energies, 2 runs (7 atoms, 100 k-points): 7 s (bands at 1 k-point) and 12 s (bands at 30 k-points) on 4 vCPUs (AMD EPYC).", "r²SCAN+rVV10 single point with band energies, 5 runs (7 atoms, 100 k-points): from 10 s (bands at 184 k-points) to 13 s (bands at 320 k-points) on 16 vCPUs (AMD EPYC), summing to 59 s.", "BoltzTraP2, band interpolation and Boltzmann transport (7 atoms, 4 bands, 681 irreducible k-points): 16 s on 4 vCPUs (Intel Xeon).", "Together these used 18 vCPU-minutes."]}}